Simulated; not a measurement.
{"formula": "UTeBr3", "space_group": "P2/c", "property": "electric field gradients and quadrupole couplings", "method": {"name": "r²SCAN+rVV10", "program": "dft", "known_error": "In our tests on 74 crystals, none a known magnet or with a U, 83 quadrupole couplings lay typically 10% from the measured ones, but small ones can be far off, and in four salts with nearly degenerate d orbitals Fe's Mössbauer splittings were mostly 1.6 to 3 times too large."}, "notes": ["The gradients are for atoms at rest. Vzz is the tensor's principal value of largest size. A coupling is the size of eQVzz/h, for the isotope's tabulated quadrupole moment Q (Stone, IAEA, INDC(NDS)-0833, 2021). A site's number counts its element's sites in the structure's order.", "Spin–orbit coupling is left out, which can move the gradients at and beside U and Te. In our tests it moved some heavy elements' by next to nothing, and Bi's in Bi₂Se₃ by over half.", "The gradients are those of the magnetic state, whose order, uneven filling of the orbitals or slight distortion can give a site a gradient or an asymmetry that the structure's symmetry forbids. Where it makes a site's atoms differ, the largest is given. An NQR line leaves out the hyperfine field of that order, which would split it.", "The remaining notes are on the crystal's structure and ground state.", "A partly filled 5f shell has several states in r²SCAN, and a calculation can end in one that is up to 0.1 eV per atom above the lowest, with another gap and another ranking of the magnetic orders.", "The ground state's moments on uranium are the spins alone, without the orbital moments that spin–orbit coupling brings. The real moments on uranium, and their order, may be quite different, or they may vanish.", "r²SCAN puts the filled 5f levels of uranium too high and the empty ones too low, so the real gap may be much wider than r²SCAN's, as it was by 1.5 to 2 eV in our tests of three dioxides.", "With spin–orbit coupling a gap in r²SCAN+rVV10 is usually too narrow, so it needn't be nearer the real one than the gap without.", "r²SCAN+rVV10 can choose the wrong magnetic order, or give one to a crystal that really has none."], "caution": "The crystal's structure or ground state is in some doubt; see the notes after the results.", "values": {"sites": {"U": {"Vzz_1e21_V_per_m2": null}, "Te": {"Vzz_1e21_V_per_m2": 60.6, "asymmetry": 0.19}, "Br1": {"Vzz_1e21_V_per_m2": -11.6, "asymmetry": 0.34, "Vzz_axis": "at 89° to its shortest bond (to U)", "isotope": "79Br", "quadrupole_coupling_size_MHz": 86.8, "highest_NQR_line_MHz": 44.2}, "Br2": {"Vzz_1e21_V_per_m2": -14.5, "asymmetry": 0.64, "Vzz_axis": "at 85° to its shortest bond (to U)", "isotope": "79Br", "quadrupole_coupling_size_MHz": 108, "highest_NQR_line_MHz": 57.6}, "Br3": {"Vzz_1e21_V_per_m2": 5.49, "asymmetry": 0.73, "Vzz_axis": "towards a neighbouring U", "isotope": "79Br", "quadrupole_coupling_size_MHz": 40.9, "highest_NQR_line_MHz": 22.2}}}, "structure": {"cell": {"a": 6.744, "b": 7.51, "c": 14.18, "beta": 100.39}, "sites": [["U", "4g", 0.0863, 0.148, 0.1343], ["Te", "4g", 0.1895, 0.4406, 0.3013], ["Br", "4g", 0.1825, 0.1789, 0.5486], ["Br", "4g", 0.2575, 0.0421, 0.8086], ["Br", "4g", 0.3584, 0.3229, 0.0521]], "relaxed_in": "r²SCAN+rVV10", "starting_structure": "a calculated one from the Alexandria database"}, "ground_state": {"method": "r²SCAN+rVV10", "program": "dft", "energy_above_hull_meV_per_atom": 118, "magnetic_order": "ferromagnetic", "kind_of_order_is_decided_in_this_method": false}, "notes_on_the_results": {"notes": ["In 10²¹ V/m², Vzz comes out as −8.7 (asymmetry 0.52) at U. That isn't given as a value, since the f shell may be partly filled, and this calculation can't be relied on for which of its orbitals are filled.", "By Löwdin's projections, Br1's p orbital along the axis of Vzz holds 1.82 electrons, and the two across it 1.70 each on average; Br2's p orbital along the axis of Vzz holds 1.84 electrons, and the two across it 1.71 each on average; Br3's p orbital along the axis of Vzz holds 1.69 electrons, and the two across it 1.79 each on average. These counts move charge from anions to cations, so they compare only between sites with like neighbours, and to about 0.03 electron. In our tests an imbalance of under 0.2 electron followed the gradient poorly.", "The remaining notes are on the crystal's structure and ground state.", "The crystal's relaxation moved far from the starting structure.", "The magnetic order is undecided, since the lowest states are too close to rank with confidence."]}, "run_times": {"this_property": ["r²SCAN+rVV10 single point with electric field gradients (20 atoms, 72 k-points, spin-polarised): 16 min on 16 vCPUs (Intel Xeon).", "r²SCAN+rVV10 single point (20 atoms, 72 k-points, spin-polarised): 27 min on 16 vCPUs (Intel Xeon).", "Together these used 11 vCPU-hours."]}}